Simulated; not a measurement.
{"formula": "Ag6RuF12", "space_group": "R-3", "property": "effective masses", "method": {"name": "r²SCAN without spin–orbit coupling or phonons, as the bare bands' conductivity masses, averaged over each edge's carriers at 300 K", "program": "The DFT code and BoltzTraP2 26.3.1", "known_error": "We have no test on magnets or on bands as narrow as its electrons' and holes', whose masses depend strongly on the functional, and whose real carriers often hop as small polarons."}, "notes": ["A carrier's mass is the harmonic mean over directions.", "The distance to the next band is the least at one k-point, among the states within 0.1 eV of the edge.", "The moments are held in their order, which a real crystal may have lost at 300 K. Another order, even of nearly the same energy, can halve or double a heavy mass.", "Values are capped at 50 mₑ. A heavier mass is only rough, and the interpolation's noise can make it far too light.", "The remaining notes are on the crystal's structure and ground state.", "r²SCAN can choose the wrong magnetic order, or give one to a crystal that really has none."], "caution": "The crystal's structure or ground state is in some doubt; see the notes after the results.", "values": {"electron_mass_mₑ": 46, "electron_masses_by_direction_mₑ": {"in the ab plane": 37, "along c": "over 50"}, "electron_density_of_states_mass_mₑ": 20, "effective_density_of_conduction_states_at_300_K_per_cm3": 2.2e+21, "distance_to_the_next_conduction_band_of_its_spin_eV": 0.17, "hole_mass_mₑ": 23, "hole_masses_by_direction_mₑ": {"in the ab plane": 17, "along c": "over 50"}, "hole_density_of_states_mass_mₑ": 23, "effective_density_of_valence_states_at_300_K_per_cm3": 2.7e+21, "distance_to_the_next_valence_band_of_its_spin_eV": 0.0}, "structure": {"cell": {"a": 10.084, "c": 9.777}, "sites": [["Ag", "18f", 0.0348, 0.2475, 0.6466], ["Ru", "3a", 0, 0, 0], ["F", "18f", 0.0159, 0.2261, 0.3943], ["F", "18f", 0.0526, 0.1772, 0.8924]], "relaxed_in": "r²SCAN", "starting_structure": "a calculated one from the Alexandria database"}, "ground_state": {"method": "r²SCAN", "program": "dft", "energy_above_hull_meV_per_atom": 12, "magnetic_order": "antiferromagnetic"}, "notes_on_the_results": {"notes": ["Electrons: 36.8 mₑ in the ab plane and 90 along c, with a harmonic mean of 45.9. Their density-of-states mass, with all bands and valleys, is 19.5 mₑ. At the edge's own wavevector, the next band of its spin lies 0.22 eV higher. Among the states within 0.1 eV of the edge, that vertical distance falls to about 0.17 eV.", "Holes: 17.0 mₑ in the ab plane and 66 along c, with a harmonic mean of 22.6. Their density-of-states mass, with all bands and valleys, is 22.5 mₑ. At the edge's own wavevector, the next band of its spin lies 0.10 eV lower. Among the states within 0.1 eV of the edge, that vertical distance falls to zero.", "The magnetic cell is twice as large as the crystal's primitive cell. That folds the bands, so the next band can be the same one, brought from another wavevector.", "The remaining notes are on the crystal's structure and ground state.", "Without a U, the gap in r²SCAN of a compound with moments on an open d shell can be several times too narrow.", "The ground state leaves out spin–orbit coupling, which is strong on Ru, and can change or remove the moments, and with them the order and any gap."]}, "run_times": {"this_property": ["r²SCAN single point with band energies, 8 runs (38 atoms, 162 k-points, spin-polarised): from 60 s (bands at 16 k-points) to 3.4 min (bands at 123 k-points) on 16 vCPUs (AMD EPYC), summing to 19 min.", "BoltzTraP2, band interpolation and Boltzmann transport (38 atoms, 26 bands, 232 irreducible k-points): 13 s on 4 vCPUs (AMD EPYC).", "Together these used 5.0 vCPU-hours."]}}